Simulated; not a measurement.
{"formula": "Ca3Al2N4", "space_group": "C2/c", "property": "point defect", "of": {"defect": "Mg on Al's site"}, "method": {"name": "HSE06 supercell at one k-point, with the atoms held where r²SCAN left them after a search in PBEsol, and corrected for its size", "program": "VASP 6.6.1, with our DFT code for the band gap and the permittivities, and pydefect 0.10.1 for the correction", "known_error": "Only two deep acceptors' levels were checked, which were 0.06 and 0.13 eV deeper than measured; it binds localised holes less deeply than our study in r²SCAN, by up to 2 eV in the widest gaps."}, "notes": ["Charges from +1 to −1 were calculated, in a supercell of 72 atoms whose images lie 9.9 Å apart. There, at one mean-value k-point, away from Γ, VASP relaxed six defect structures with PBEsol, and then, with r²SCAN, the best at each charge that the defect held. A relaxation stops, often at its first step in the second functional, once it is predicted to gain under 4 meV more in the first or 8 meV in the second, and that gain is counted. One that runs out of steps may have up to 50 meV left. The size correction (after Kumagai and Oba) uses a static permittivity of 15 to 20 by axis.", "Only the nearest neighbours are listed, so longer bonds may be left out.", "The remaining notes are on the crystal's structure and ground state.", "The gap in r²SCAN is typically 20 to 30% too narrow, by our tests."], "caution": "Some of these results are doubtful; see the notes after them.", "values": {"host_band_gap_eV": 3.75, "stable_charges": [0, -1], "further_charges_may_be_stable": true, "transition_levels": [{"charges": "0/-1", "above_valence_band_eV": 0.55, "below_conduction_band_eV": 3.2}]}, "structure": {"cell": {"a": 10.553, "b": 8.23, "c": 5.495, "beta": 92.14}, "sites": [["Ca", "4e", 0, 0.1014, 0.25], ["Ca", "8f", 0.1157, 0.362, 0.546], ["Al", "8f", 0.2047, 0.1187, 0.912], ["N", "8f", 0.1221, 0.319, 0.0194], ["N", "8f", 0.1632, 0.0734, 0.5817]], "relaxed_in": "r²SCAN", "starting_structure": "a measured one from the Crystallography Open Database"}, "ground_state": {"method": "r²SCAN", "program": "our DFT code", "energy_above_hull_meV_per_atom": 0, "magnetic_order": "none"}, "notes_on_the_results": {"notes": ["VASP then ran HSE06 on two of the defect's structures and on the perfect cell, with the atoms held. Those are the states that were stable in r²SCAN or might become so, and the hybrid hasn't tested any other charge. The valence-band top is the perfect cell's highest level, moved by r²SCAN's step from its k-point to the true top, and the gap of 3.7 eV is HSE06's by our DFT code.", "As the Fermi level rises through the gap, the defect's charge goes from 0 to −1. (0/−1) lies 0.55 eV above the valence-band top and 3.20 eV below the conduction-band bottom. No positive state was found to be stable in the gap (but no starting structure put a second hole into the first one's distortion).", "Counting from the valence-band top, the study from r²SCAN's energies, in the same gap, has (0/−1) at 0.75 eV. That study's energy at a charge of 0 isn't plain r²SCAN's, whose self-interaction tends to spread a carrier. The trapped hole's energy is taken from its orbital, as calculated in the same structure without that carrier.", "At a charge of −1, it has 4 N at 2.03 to 2.13 Å, where Al had 4 N at 1.89 to 1.97 Å. At a charge of 0, with one unpaired electron and 72% of the atoms' spin on two N, it has 4 N at 2.02 to 2.11 Å, where Al had 4 N at 1.89 to 1.97 Å.", "With self-interaction taken out, the study in r²SCAN traps a hole 0.75 eV from the valence-band top, at a charge of 0. Methods can differ by half an eV or more on such a carrier, even on one structure.", "HSE06 often makes so wide a gap too narrow, by a few tenths of an eV or, in the widest, by over 2 eV, so levels may lie further from one edge or both than is given, and one just inside the true gap may be missed.", "Another form of this crystal is 5 meV per atom lower, so this one may be unstable to a distortion that this supercell can't hold."]}, "run_times": {"this_property": ["Our DFT code, r²SCAN single point (18 atoms, 48 k-points): 7 s on 4 vCPUs (AMD EPYC).", "Our DFT code, HSE06 single point with band energies (18 atoms, 50 k-points, bands at 2 k-points): 86 s on 16 vCPUs (AMD EPYC).", "Our DFT code, r²SCAN single point with band energies (18 atoms, 90 k-points, bands at 4 k-points): 13 s on 4 vCPUs (AMD EPYC).", "Our DFT code, r²SCAN DFPT Γ-point phonons, permittivity and Born charges with their ground state (18 atoms, 72 k-points, further k-points of its own for the field's response): 33 s on 16 vCPUs (AMD EPYC).", "pydefect, finite-size charge corrections, 12 runs: 2 to 3 s each on 4 vCPUs, summing to 25 s.", "Its runs, timed or not, include those on the perfect crystal, and the semilocal search for the defect's structures."]}}